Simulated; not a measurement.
{"title": "Al(CH₃)₃(g) → Al(CH₃)₂* + CH₃*, at two top atoms that face each other across a trough (bare In and bare N) on InN(10-10)", "sort": "dissociative adsorption", "process": "epitaxy on InN from the vapour, or its doping, pretreatment or contamination", "equation": "Al(CH₃)₃(g) → Al(CH₃)₂* + CH₃*", "surface": "InN(10-10): the unreconstructed m-plane. It is clean. The site is two top atoms that face each other across a trough (In and N), which are bare. In the equation, * marks a group on the surface.", "molecules": ["trimethylaluminium"], "series": [{"series": "dissociative adsorption, as the crystal changes (reaction: Al(CH₃)₃(g) → Al(CH₃)₂* + CH₃*; face: (10-10); cover of the other sites: none; site: two top atoms that face each other across a trough)", "what_changes": "the crystal", "here": "InN, at two top atoms that face each other across a trough (bare In and bare N)"}, {"series": "dissociative adsorption, as the site changes (reaction: Al(CH₃)₃(g) → Al(CH₃)₂* + CH₃*; crystal: InN; face: (10-10); cover of the other sites: none)", "what_changes": "the site", "here": "at two top atoms that face each other across a trough (bare In and bare N)"}, {"series": "dissociative adsorption, as the reaction changes (crystal: InN; face: (10-10); cover of the other sites: none; at two top atoms that face each other across a trough (bare In and bare N))", "what_changes": "the reaction", "here": "Al(CH₃)₃(g) → Al(CH₃)₂* + CH₃*"}], "method": {"slab": "The slab has 6 atomic layers, and was built at the bulk's r²SCAN+rVV10 lattice constants. Its lowest two layers are held, as is the underside's ending of H. The top's reconstruction and cover were chosen, and weren't tested against others. For this record DFT relaxed all but the 48 held atoms of the slab's 112 (In₄₈N₄₈H₁₆), in a periodic cell of 14.15 by 11.41 Å at 90° (1.61 nm²) that is 25 Å high.", "dft": "Plane-wave PAW DFT in our DFT code, with a cutoff of 510 eV (around which the plane waves fade out), a 2×2 mesh of k-points shifted from Γ by 0.5 and 0.5 of a step, Gaussian smearing of 0.02 eV and a dipole correction. Each gas is one molecule in a box, at the same cutoff. Structures were converged on r²SCAN+rVV10's own forces, to 0.03 eV/Å unless a doubt says otherwise, by our optimiser, in which a learned potential only chooses the next point. Each energy is then a single point with a search for lower electronic states, magnetic ones included. The values in HSE06-D3(BJ), rev-vdW-DF2 and RPBE are such single points on r²SCAN+rVV10's structures, and not those methods' own minima or saddles. RPBE has no dispersion term, so can put a state that dispersion binds, as it does a large adsorbed molecule, far too high.", "search": "Paths were searched with the potential PET-MAD (PET-MAD-S 1.6, learned from r²SCAN without spin), with D3(BJ) added. From 2 choices of reacting atoms it relaxed 101 poses with the bonds half made, tried to climb from 16 of them to saddles, and drove the bonds from 10 other starts, and found 10 paths, repeats included. The choices were of these sorts: Al(CH₃)₂ goes to the In atom and CH₃ to the N atom; Al(CH₃)₂ goes to the N atom and CH₃ to the In atom. 2 of the lowest paths were then tried in DFT. The record gives one that runs downhill from the gas if there is one, and otherwise the lowest, preferring those without side reactions. Each saddle has a negative curvature in DFT, and was followed down on both sides. A lower path, or another reaction altogether, may exist. Any barrier between the gas and the path's start wasn't searched for in DFT. For the product, DFT also began from a like step's form, with this step's elements put in and relaxed on a learned potential.", "zero_point_terms": "They are harmonic, from the vibrations of 15 atoms at and around the reacting bonds, with all the others held. Each is for r²SCAN+rVV10's own states, and needn't suit a method whose value is between others. None is given for a value whose free molecule isn't wholly among those atoms.", "warnings": "The optimiser's points go through the program's interface for dynamics, which can warn of a trajectory's energy whenever the search jumps to an unrelated structure. A real change of electronic state at a given structure shows against its single point, and is then listed as a doubt."}, "known_errors": ["This sort of step missed our check against measurements. Against 3 measured activation energies of hydrides' and HCl's sticking on Si(001) and Ge(001), with zero-point terms added and the lowest of our mechanisms for each, r²SCAN+rVV10 was off by 0.33 eV on average (98% of their mean size), and too low in each. On the same structures the error was 0.26 eV (77%) in HSE06-D3(BJ), 0.21 eV (62%) in rev-vdW-DF2, 0.19 eV (57%) in RPBE. An apparent activation energy of sticking is only a rough measure of the saddle's energy from the gas.", "In 94 random steps of this kind, a second search with two to four times the tries found a path more than 0.1 eV lower, or one with no barrier, in 6, where barriers averaged 1.0 eV. Six slower ones hadn't ended, and neither search can find a mechanism that wasn't among its routes.", "On our structures, mostly of non-metals, VASP's single points repeated 133 of r²SCAN+rVV10's barriers to 0.008 eV on average (1% of their mean size), and 159 reaction energies to 0.012 eV (1%). A finer k-mesh moved such values by under 0.01 eV on average (under 1%), and by 0.17 eV at most.", "Energies are electronic ones, extrapolated to no smearing, with no zero-point, thermal or entropy terms and no spin–orbit coupling. They hold for this slab and coverage, and the slab's size wasn't varied for this case."], "reacting_bonds": {"site_and_mechanism": "Al(CH₃)₂ goes to the N atom and CH₃ to the In atom", "bonds_to_form": ["Al113–N14", "C114–In2"], "bonds_to_break": ["Al113–C114"]}, "outcome": "One saddle was found on the path.", "values": [{"quantity": "barrier", "definition": "The energy of the saddle less that of the path's start.", "eV": {"r²SCAN+rVV10": 0.01, "HSE06-D3(BJ)": -0.01, "rev-vdW-DF2": -0.02, "RPBE": -0.05}, "agreement": "The slab's 3 methods with dispersion lie on both sides of zero, and span 0.03 eV.", "zero_point_term_to_add_eV": {"r²SCAN+rVV10": -0.01}}, {"quantity": "saddle's energy from the gas", "definition": "The energy of the saddle less that of the reactants apart. It's negative where the saddle lies below the gas's level.", "eV": {"r²SCAN+rVV10": -2.53, "HSE06-D3(BJ)": -2.67, "rev-vdW-DF2": -2.16, "RPBE": -1.13}, "agreement": "The slab's 3 methods with dispersion agree on the sign, and span 0.51 eV, or 20% of r²SCAN+rVV10's value. RPBE, without dispersion, has the same sign as r²SCAN+rVV10."}, {"quantity": "reverse barrier", "definition": "The energy of the saddle less that of the path's end.", "eV": {"r²SCAN+rVV10": 0.01, "HSE06-D3(BJ)": 0.01, "rev-vdW-DF2": 0.03, "RPBE": 0.06}, "agreement": "The slab's 3 methods with dispersion span 0.02 eV.", "zero_point_term_to_add_eV": {"r²SCAN+rVV10": -0.01}}, {"quantity": "largest rise", "definition": "Each method's own largest rise from one state to a later one, between the reactants and the products, among the states that it calculated. In r²SCAN+rVV10 it's from the path's start to the saddle.", "eV": {"r²SCAN+rVV10": 0.01, "HSE06-D3(BJ)": 0.0, "rev-vdW-DF2": 0.0, "RPBE": 0.0}, "agreement": "The slab's 3 methods with dispersion span 0.01 eV.", "zero_point_term_to_add_eV": {"r²SCAN+rVV10": -0.01}}, {"quantity": "adsorption energy", "definition": "The energy of the path's start less that of the reactants apart. It's negative where the gas binds, before it reacts. Only places near the reacting sites were searched.", "eV": {"r²SCAN+rVV10": -2.54, "HSE06-D3(BJ)": -2.66, "rev-vdW-DF2": -2.14, "RPBE": -1.07}, "agreement": "The slab's 3 methods with dispersion agree on the sign, and span 0.52 eV, or 20% of r²SCAN+rVV10's value. RPBE, without dispersion, has the same sign as r²SCAN+rVV10."}, {"quantity": "reaction energy", "definition": "The energy of the path's end less that of the reactants apart. It's negative where the step releases energy. The product is the minimum in which this path ends, and may not be the lowest.", "eV": {"r²SCAN+rVV10": -2.54, "HSE06-D3(BJ)": -2.68, "rev-vdW-DF2": -2.19, "RPBE": -1.19}, "agreement": "The slab's 3 methods with dispersion agree on the sign, and span 0.49 eV, or 19% of r²SCAN+rVV10's value. RPBE, without dispersion, has the same sign as r²SCAN+rVV10."}, {"quantity": "reaction energy to the lowest product found", "definition": "The same equation's energy, to the lowest product found, which DFT relaxed from a form that this or a like step had reached. This case's series take this value. Its route or site, before it relaxed: Al(CH₃)₂ goes to the N atom and CH₃ to the In atom. In it In2 is bonded to N6, C114, N23 and N22; N14 is bonded to Al113, In10, In18 and In19; Al113 is bonded to C122, N13, N14 and C118; C114 is bonded to H117, H115, H116 and In2.", "eV": {"r²SCAN+rVV10": -2.99, "HSE06-D3(BJ)": -3.09, "rev-vdW-DF2": -2.6, "RPBE": -1.61}, "agreement": "The slab's 3 methods with dispersion agree on the sign, and span 0.49 eV, or 16% of r²SCAN+rVV10's value. RPBE, without dispersion, has the same sign as r²SCAN+rVV10."}], "notes": ["No rate is given, since the barrier or the vibrations that were calculated don't support one."], "states": {"about": "All of these are r²SCAN+rVV10's, unless a key names another method. An atom's number is its place in the cell, and a bonded neighbour is any atom within about 1.3 times the sum of the covalent radii, which at a saddle can be a mere contact. Energies count from the surface before the step, with any arriving gas far away. An imaginary wavenumber is from DFT's curvature along a direction that the optimiser's model gave, so its size is a lower limit. Stiff vibrations are the harmonic ones above 1300 cm⁻¹, of the atoms around the reacting bonds alone. A slab's gap and edges are those of the whole thin slab at its k-points, surface states and underside included, so they aren't the material's own. Those points omit Γ, so they can overstate even the slab's gap, and serve only to compare states. Where a molecule has no bound empty level, its LUMO is a state of its box. The dipole is the whole cell's, and is positive where its positive end is on top.", "in_order": [{"state": "the surface before the step", "is": "a minimum", "bonded_neighbours_Å": {"In2": "N6 2.04, N23 2.12, N22 2.12", "N14": "In10 2.04, In18 2.11, In19 2.11"}, "bader_charges_e": {"In2": 1.42, "N14": -1.45}, "gap_eV": {"r²SCAN+rVV10": 1.18, "HSE06-D3(BJ)": 1.8}, "band_edges_from_the_vacuum_eV": {"r²SCAN+rVV10": {"highest_filled": -5.43, "lowest_empty": -4.24}, "HSE06-D3(BJ)": {"highest_filled": -5.75, "lowest_empty": -3.95}}, "dipole_e_Å": 0.51}, {"state": "the arriving gas", "is": "a molecule of AlC₃H₉", "lengths_Å": {"Al113–C114": 1.95}, "stiff_vibrations_per_cm": [1443, 1447, 3010, 3071, 3097], "bonded_neighbours_Å": {"Al113": "C122 1.95, C118 1.95, C114 1.95", "C114": "H116 1.09, H117 1.09, H115 1.10, Al113 1.95"}, "bader_charges_e": {"Al113": 2.35, "C114": -0.75}, "homo_lumo_gap_eV": {"r²SCAN+rVV10": 5.76, "HSE06-D3(BJ)": 6.41}}, {"state": "the path's start", "is": "a minimum", "energy_eV": -2.54, "lengths_Å": {"Al113–N14": 1.9, "C114–In2": 2.37, "Al113–C114": 2.21}, "stiff_vibrations_per_cm": [1438, 1464, 2955, 3011, 3049], "bonded_neighbours_Å": {"In2": "N6 2.08, N22 2.18, N23 2.18, C114 2.37", "N14": "Al113 1.90, In10 2.10, In18 2.18, In19 2.20", "Al113": "N14 1.90, C118 1.97, C122 1.98, C114 2.21", "C114": "H115 1.10, H117 1.10, H116 1.10, Al113 2.21, In2 2.37"}, "bader_charges_e": {"In2": 1.52, "N14": -1.75, "Al113": 2.41, "C114": -0.69, "sum over the atoms from the gas": 0.19}, "gap_eV": {"r²SCAN+rVV10": 1.0, "HSE06-D3(BJ)": 1.63}, "dipole_e_Å": 0.48}, {"state": "the saddle", "is": "a saddle", "energy_eV": -2.53, "lengths_Å": {"Al113–N14": 1.87, "C114–In2": 2.26, "Al113–C114": 2.4}, "angles_deg": {"C114–Al113–N14": 109, "Al113–C114–In2": 95}, "imaginary_wavenumber_per_cm": 41, "stiff_vibrations_per_cm": [1450, 1474, 2956, 3017, 3094], "bonded_neighbours_Å": {"In2": "N6 2.09, N22 2.20, N23 2.21, C114 2.26", "N14": "Al113 1.87, In10 2.11, In18 2.19, In19 2.21", "Al113": "N14 1.87, C118 1.96, C122 1.96, C114 2.40", "C114": "H117 1.09, H116 1.10, H115 1.10, In2 2.26, Al113 2.40"}, "bader_charges_e": {"In2": 1.5, "N14": -1.78, "Al113": 2.4, "C114": -0.59, "sum over the atoms from the gas": 0.28}, "gap_eV": {"r²SCAN+rVV10": 0.94, "HSE06-D3(BJ)": 1.56}, "dipole_e_Å": 0.53}, {"state": "the path's end", "is": "a minimum", "energy_eV": -2.54, "lengths_Å": {"Al113–N14": 1.86, "C114–In2": 2.22, "Al113–C114": 2.58}, "stiff_vibrations_per_cm": [1443, 1493, 2924, 3022, 3127], "bonded_neighbours_Å": {"In2": "N6 2.09, N22 2.21, N23 2.22, C114 2.22", "N14": "Al113 1.86, In10 2.11, In18 2.19, In19 2.21", "Al113": "N14 1.86, C122 1.95, C118 1.96", "C114": "H117 1.09, H116 1.10, H115 1.11, In2 2.22"}, "bader_charges_e": {"In2": 1.49, "N14": -1.79, "Al113": 2.4, "C114": -0.48, "sum over the atoms from the gas": 0.32}, "gap_eV": {"r²SCAN+rVV10": 0.9, "HSE06-D3(BJ)": 1.52}, "dipole_e_Å": 0.57}]}, "structures": {"about": "Positions in Å of the reacting groups and the atoms that hold them, with the vacuum along +z. The slab is periodic in its plane, so two bonded atoms may be printed a cell apart. The minima and saddles are r²SCAN+rVV10's.", "the path's start": "In2 5.36 2.85 14.84; N6 5.31 4.94 14.84; In10 5.31 -2.69 14.57; N14 5.27 -0.61 14.85; In18 3.46 0.00 13.81; In19 7.11 0.00 13.82; N22 3.58 2.13 13.81; N23 7.09 2.13 13.72; Al113 5.13 0.13 16.60; C114 6.35 1.97 16.81; H115 7.29 1.42 16.67; H116 6.63 3.03 16.85; H117 6.00 1.81 17.84; C118 6.10 -1.09 17.81; H119 6.14 -0.78 18.85; H120 5.64 -2.09 17.81; H121 7.14 -1.22 17.47; C122 3.36 0.82 17.16; H123 3.14 1.81 16.74; H124 2.51 0.17 16.91; H125 3.37 0.96 18.25", "the saddle": "In2 5.35 2.87 14.91; N6 5.31 4.96 14.83; In10 5.31 -2.74 14.54; N14 5.28 -0.65 14.86; In18 3.47 0.00 13.82; In19 7.11 0.01 13.82; N22 3.59 2.14 13.83; N23 7.07 2.13 13.74; Al113 5.18 -0.09 16.64; C114 6.19 2.07 16.86; H115 6.96 1.29 16.86; H116 6.79 2.99 16.97; H117 5.61 2.03 17.78; C118 6.38 -1.17 17.76; H119 6.45 -0.83 18.80; H120 6.06 -2.22 17.80; H121 7.40 -1.17 17.35; C122 3.44 0.49 17.34; H123 3.03 1.35 16.80; H124 2.67 -0.29 17.29; H125 3.54 0.80 18.39", "the path's end": "In2 5.35 2.90 14.95; N6 5.31 4.99 14.81; In10 5.31 -2.78 14.52; N14 5.28 -0.69 14.87; In18 3.48 0.01 13.83; In19 7.10 0.00 13.83; N22 3.60 2.14 13.84; N23 7.06 2.13 13.75; Al113 5.19 -0.29 16.68; C114 6.06 2.14 16.91; H115 6.70 1.23 16.95; H116 6.80 2.93 17.11; H117 5.37 2.15 17.75; C118 6.49 -1.32 17.72; H119 6.53 -1.04 18.78; H120 6.25 -2.39 17.70; H121 7.50 -1.22 17.30; C122 3.49 0.29 17.45; H123 3.05 1.14 16.93; H124 2.73 -0.50 17.42; H125 3.62 0.58 18.50"}, "run_times": ["relaxations with the learned potential PET-MAD and D3(BJ) (112 atoms): 45 s on 8 vCPUs (AMD EPYC).", "search for the step's paths with the learned potential PET-MAD and D3(BJ) (125 atoms): 2,195 s on 16 vCPUs (Intel Xeon).", "r²SCAN+rVV10 relaxation in our DFT code, with the learned potential PET-MAD choosing the steps, 4 runs (112 to 125 atoms): 50 to 203 s each on 16 vCPUs (AMD EPYC, AMD EPYC 9755, Intel Xeon).", "r²SCAN+rVV10 single point in our DFT code, with a search for lower electronic states, 7 runs (112 to 125 atoms): 121 to 584 s each on 16 vCPUs (AMD EPYC, AMD EPYC 9755, Intel Xeon).", "r²SCAN+rVV10 relaxation of a molecule in our DFT code, with the learned potential PET-MAD choosing the steps (13 atoms): 23 s on 8 vCPUs (AMD EPYC).", "r²SCAN+rVV10 single point of a molecule in our DFT code, with a search for lower electronic states (13 atoms): 24 s on 8 vCPUs (AMD EPYC).", "r²SCAN+rVV10 search for saddles and their ends in our DFT code, with the learned potential PET-MAD choosing the steps (125 atoms): 4,280 s on 16 vCPUs (Intel Xeon).", "rev-vdW-DF2 single point in our DFT code, with a search for lower electronic states, 2 runs (112 to 125 atoms): 107 to 446 s each on 16 vCPUs (AMD EPYC, AMD EPYC 9755).", "RPBE single point in our DFT code, with a search for lower electronic states, 2 runs (112 to 125 atoms): 62 to 305 s each on 16 vCPUs (AMD EPYC, AMD EPYC 9755).", "HSE06-D3(BJ) single point in our DFT code, with a search for lower electronic states (125 atoms): 29 s on one H100.", "rev-vdW-DF2 single point of a molecule in our DFT code, with a search for lower electronic states (13 atoms): 16 s on 8 vCPUs (AMD EPYC).", "RPBE single point of a molecule in our DFT code, with a search for lower electronic states (13 atoms): 10 s on 8 vCPUs (AMD EPYC).", "HSE06-D3(BJ) single point of a molecule in our DFT code, with a search for lower electronic states (13 atoms): 24 s on 8 vCPUs (AMD EPYC).", "HSE06-D3(BJ) single point in our DFT code, with a search for lower electronic states (112 atoms): 29 s on one H200.", "rev-vdW-DF2 single points on 3 structures in our DFT code, with a search for lower electronic states (125 atoms): 532 s on 16 vCPUs (AMD EPYC).", "RPBE single points on 3 structures in our DFT code, with a search for lower electronic states (125 atoms): 544 s on 16 vCPUs (AMD EPYC).", "HSE06-D3(BJ) single points on 3 structures in our DFT code, with a search for lower electronic states (125 atoms): 81 s on one H100.", "r²SCAN+rVV10 force constants by finite differences in our DFT code, 4 runs (112 to 125 atoms): 2,085 to 4,865 s each on 16 vCPUs (Intel Xeon, Intel Xeon Platinum 8375C).", "r²SCAN+rVV10 force constants by finite differences in our DFT code (13 atoms): 178 s on 8 vCPUs (AMD EPYC)."]}